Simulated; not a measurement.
{"formula": "KLiZnO2", "space_group": "C2/m", "property": "band gap", "method": {"name": "HSE06, without phonons or spin–orbit coupling, but for the values that name the coupling", "program": "dft", "known_error": "In our tests on 31 oxides and halides of Zn, Cd, Ga, In, Ge, Sn or Sb, HSE06's gap was nearly always narrower than the measured one, by 0.55 eV on average."}, "values": {"band_gap_eV": 3.96, "gap_type": "direct", "valence_top_at": "Γ", "conduction_bottom_at": "Γ", "least_direct_gap_eV": 3.96, "band_gap_with_spin_orbit_eV": 3.95}, "structure": {"cell": {"a": 10.758, "b": 3.331, "c": 8.196, "beta": 120.06}, "sites": [["K", "4i", 0.163, 0, 0.1305], ["Li", "4i", 0.3411, 0, 0.555], ["Zn", "4i", 0.0441, 0, 0.6827], ["O", "4i", 0.1617, 0, 0.5616], ["O", "4i", 0.4626, 0, 0.1946]], "relaxed_in": "r²SCAN", "starting_structure": "a calculated one from the Materials Project"}, "ground_state": {"method": "r²SCAN", "program": "dft", "energy_above_hull_meV_per_atom": 0, "band_gap_eV": 2.87, "magnetic_order": "none"}, "notes_on_the_results": {"notes": ["The gap with spin–orbit coupling is HSE06's, less the 0.01 eV that the coupling takes from the gap in r²SCAN on this structure."]}, "run_times": {"this_property": ["HSE06 single point with band energies (10 atoms, 81 k-points, bands at 3 k-points): 15 s on 16 vCPUs (AMD EPYC).", "r²SCAN+SOC single point with band energies (10 atoms, 81 k-points, with a search for the band edges over many further k-points): 8 s on 16 vCPUs (AMD EPYC).", "Together these used 6.1 vCPU-minutes.", "Of these, the runs added for a study of the band edges with spin–orbit coupling (methods run: r²SCAN+SOC) used 2.1 vCPU-minutes.", "A calculation may also rest on runs that weren't added for it."]}}